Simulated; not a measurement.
{"formula": "LaNiIrGe2", "space_group": "P4/nmm", "property": "relaxed structure and formation energy", "method": {"name": "r²SCAN", "program": "dft", "known_error": "On alloys and other crystals with few anions or none in our tests, it missed measured formation enthalpies by 0.05 eV per atom and volumes by 1.5% on average. Its competing phases and elements may have used any of our builds. Put on one zero, their energies agreed within 0.13 meV per atom in nine of ten, but about one magnetic run in fifty ended in another state."}, "notes": ["A learned potential took the relaxation's first steps, and DFT finished it. No distortion of lower symmetry was looked for, except any that an order of spins or orbitals brings, so the crystal may be unstable against one.", "The values with spin–orbit coupling rest on a further run, with no atom moved. All the others leave it out.", "The hull is built from a list of measured and predicted phases of these elements, in the same method. Most of those were relaxed by a learned potential and then loosely by DFT, which in a few left the potential's cell as it was.", "In our tests the cohesive energies of 22 transition metals missed by 0.4 eV per atom on average, and a compound carries its elements' errors in proportion.", "The states at the Fermi level are averaged over about 0.1 eV.", "A label such as Ge1 counts that element's sites, in the structure's order.", "The formation energy is relative to double hcp La, ferromagnetic fcc Ni, fcc Ir and diamond Ge.", "Our list of phases has no other structure of this formula, so none was compared."], "values": {"formation_energy_eV_per_atom": -0.821, "energy_above_hull_meV_per_atom": 0, "cohesive_energy_eV_per_atom": 5.51, "band_gap_eV": 0.0, "states_at_fermi_level_per_eV_per_atom": 0.36, "unenhanced_sommerfeld_coefficient_mJ_per_K2_per_mol_of_atoms": 0.86, "density_g_per_cm3": 10.06, "volume_Å3_per_atom": 17.67, "magnetic_order": "none", "formation_energy_with_spin_orbit_eV_per_atom": -0.813, "band_gap_with_spin_orbit_eV": 0.0, "states_at_fermi_level_with_spin_orbit_per_eV_per_atom": 0.36, "dimensions_of_bonding": 3, "is_polar": false, "nearest_neighbours_Å": {"Ni–Ge": 2.42, "Ir–Ge": 2.5, "La–Ge": 3.19}, "neighbours": {"La": "8 Ge (4 at 3.19 and 4 at 3.22 Å), 4 Ni at 3.21 Å and 4 Ir at 3.34 Å", "Ni": "5 Ge (4 at 2.42 and 1 at 2.43 Å) and 4 La at 3.21 Å", "Ir": "4 Ge at 2.50 Å, 4 Ir at 2.98 Å and 4 La at 3.34 Å", "Ge1": "4 Ni at 2.42 Å, 4 Ge at 2.98 Å and 4 La at 3.19 Å", "Ge2": "1 Ni at 2.43 Å, 4 Ir at 2.50 Å and 4 La at 3.22 Å"}, "shortest_distances_of_other_pairs_Å": {"Ni–Ni": 3.82}, "lowest_mixture_of_other_formulas": [{"formula": "LaIr2Ge2", "space_group": "P4/nmm", "share_of_atoms": 0.5, "formation_energy_eV_per_atom": -0.869, "structure_is_from": "the Materials Project"}, {"formula": "LaNi2Ge2", "space_group": "I4/mmm", "share_of_atoms": 0.5, "formation_energy_eV_per_atom": -0.701, "structure_is_from": "the Materials Project"}], "energy_above_that_mixture_meV_per_atom": -36}, "structure": {"origin_choice": 2, "cell": {"a": 4.21, "c": 9.97}, "sites": [["La", "2c", 0.25, 0.25, 0.26], ["Ni", "2c", 0.25, 0.25, 0.6204], ["Ir", "2a", 0.75, 0.25, 0], ["Ge", "2b", 0.75, 0.25, 0.5], ["Ge", "2c", 0.25, 0.25, 0.8642]], "relaxed_in": "r²SCAN", "before_relaxation": {"source": "a guess, made by putting other elements into another crystal's structure, and relaxing or resizing it with learned potentials", "space_group": "P4/nmm", "origin_choice": 2, "cell": {"a": 4.209, "c": 9.959}, "sites": [["La", "2c", 0.25, 0.25, 0.2585], ["Ni", "2c", 0.25, 0.25, 0.6197], ["Ir", "2a", 0.75, 0.25, 0], ["Ge", "2b", 0.75, 0.25, 0.5], ["Ge", "2c", 0.25, 0.25, 0.8634]]}}, "notes_on_the_results": {"notes": ["The relaxed crystal is itself among the listed phases, one built by analogy with a form of CeNiIrGe₂.", "No lower state came from starting with parallel or opposed spins."]}, "run_times": {"relaxation_and_ground_state": ["The learned potential PET-OMat, first guess at the structure, which DFT may not use (10 atoms): 13 s on 4 vCPUs (AMD EPYC).", "r²SCAN single point, 8 runs (10 atoms): from 10 s (216 k-points, light settings) to 27 s (196 k-points, spin-polarised, light settings) on 4 vCPUs (AMD EPYC), summing to 2.2 min.", "r²SCAN single point, 4 runs (20 atoms, spin-polarised, light settings): from 15 s (98 k-points) to 23 s (108 k-points) on 16 vCPUs (AMD EPYC), summing to 76 s.", "r²SCAN relaxation (10 atoms, 256 k-points, 5 steps): 10 s on 16 vCPUs (AMD EPYC).", "r²SCAN single point with band energies (10 atoms, 256 k-points, bands at 126 k-points): 12 s on 16 vCPUs (AMD EPYC).", "r²SCAN single point with density of states (10 atoms, 147 k-points, 1,176-point k-mesh for the density of states): 20 s on 4 vCPUs (AMD EPYC).", "r²SCAN+SOC single point with density of states (10 atoms, 147 k-points, 1,176-point k-mesh for the density of states): 27 s on 16 vCPUs (AMD EPYC).", "Together these used 44 vCPU-minutes."]}}